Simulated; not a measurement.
{"formula": "CuAl", "space_group": "Cm", "property": "plasma frequency and Fermi velocity", "method": {"name": "r²SCAN", "program": "The DFT code and BoltzTraP2 26.3.1", "known_error": "In our tests on 28 metals, its plasma frequencies missed the measured ones by 13% in the median and were mostly too high, most of all in the magnets Fe and FeSn, at 1.7 and 2.6 times the measured."}, "notes": ["BoltzTraP2 interpolated the bands from 1926 irreducible k-points. The sums over the Fermi surface are at 300 K, without spin–orbit coupling. The plasma frequency is Drude's, unscreened. All electrons are taken to have one mean free path λ, which isn't calculated. Correlations that make electrons heavier are left out."], "caution": "The crystal's structure or ground state is in some doubt; see the notes after the results.", "structure": {"cell": {"a": 9.755, "b": 2.768, "c": 6.036, "beta": 104.06}, "sites": [["Cu", "2a", 0, 0, 0], ["Cu", "2a", 0.0487, 0, 0.6019], ["Cu", "2a", 0.3367, 0, 0.6637], ["Al", "2a", 0.3928, 0, 0.2714], ["Al", "2a", 0.6704, 0, 0.3497], ["Al", "2a", 0.7108, 0, 0.9108]], "relaxed_in": "r²SCAN", "starting_structure": "a calculated one from the Alexandria database"}, "values": {"plasma_frequency_eV": 5.62, "rms_fermi_velocity_1e5_m_per_s": 8.43, "resistivity_times_mean_free_path_1e-16_ohm_m2": 14.6, "lowest_plasma_frequency_eV": 5.58, "highest_plasma_frequency_eV": 5.67, "resistivity_times_mean_free_path_along_best_axis_1e-16_ohm_m2": 13.6, "resistivity_times_mean_free_path_along_worst_axis_1e-16_ohm_m2": 16.3}, "ground_state": {"method": "r²SCAN", "program": "dft", "energy_above_hull_meV_per_atom": 102, "magnetic_order": "none"}, "notes_on_the_results": {"notes": ["The plasma frequency is 5.67 eV along b, 5.62 at 3° from the normal to the bc plane and 5.58 at 3° from c, with a root mean square of 5.62. On their own k-mesh, these sums have 0.22 states per eV and atom at the Fermi level.", "The resistivity times λ is 13.6 × 10⁻¹⁶ Ω m² along b, 14.1 along [10−1] and 16.3 at 27° from [101], with a harmonic mean of 14.6.", "The remaining notes are on the crystal's structure and ground state.", "The crystal lies 102 meV per atom above another structure of this formula, a measured one (COD 9017528) in space group C2/m."]}, "run_times": {"this_property": ["r²SCAN single point with band energies (6 atoms, 588 k-points, bands at 262 k-points): 15 s on 4 vCPUs (AMD EPYC).", "r²SCAN single point with band energies, 5 runs (6 atoms, 588 k-points): from 9 s (bands at 320 k-points) to 15 s (bands at 963 k-points) on 16 vCPUs (AMD EPYC), summing to 61 s.", "BoltzTraP2, band interpolation and Boltzmann transport, 3 runs (6 atoms, 4 bands): from 9 s (262 irreducible k-points) to 20 s (1,926 irreducible k-points) on 4 vCPUs (Intel Xeon), summing to 39 s.", "Together these used 20 vCPU-minutes."]}}